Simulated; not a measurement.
{"formula": "CuSnSeF", "space_group": "P4/nmm", "property": "spin–orbit splittings at the band edges", "method": {"name": "r²SCAN with spin–orbit coupling", "program": "dft", "known_error": "In our tests on 11 semiconductors with no atom heavier than tellurium, r²SCAN's split-off energies were typically 5% under the measured ones (in Carrier and Wei, arXiv:cond-mat/0403409), while its gaps are usually too narrow, and its spin splittings have had only one test against measurement (Sakano et al., arXiv:1205.3005)."}, "notes": ["The bands, and so the gap, were made self-consistent with spin–orbit coupling, with no atom moved.", "The crystal has an inversion, which with time reversal keeps every level twofold, so no band's spins are split.", "Coordinates of k are in the reciprocal axes of the conventional cell.", "The remaining notes are on the crystal's structure and ground state.", "r²SCAN puts Cu's and Ag's filled d levels too high, so such a compound's gap is typically 0.6 to 1.1 eV too narrow, and can close."], "structure": {"origin_choice": 2, "cell": {"a": 3.959, "c": 9.03}, "sites": [["Cu", "2a", 0.75, 0.25, 0], ["Sn", "2c", 0.25, 0.25, 0.3337], ["Se", "2c", 0.25, 0.25, 0.8288], ["F", "2b", 0.75, 0.25, 0.5]], "relaxed_in": "r²SCAN", "starting_structure": "a calculated one from the Open Quantum Materials Database"}, "values": {"r²SCAN_gap_without_the_coupling_eV": 0.79, "r²SCAN_gap_with_the_coupling_eV": 0.76, "valence_top_at": "near k = (0.16, 0.16, 0.5)", "conduction_bottom_at": "near k = (0.34, 0.34, 0.5)", "valence_spin_splitting_meV": 0, "valence_spin_splitting_coefficient_α_eV_Å": 0, "conduction_spin_splitting_meV": 0, "conduction_spin_splitting_coefficient_α_eV_Å": 0}, "ground_state": {"method": "r²SCAN", "program": "dft", "energy_above_hull_meV_per_atom": 111, "magnetic_order": "none"}, "notes_on_the_results": {"notes": ["Without the coupling, neither edge is a threefold level that lies clear of the other bands, so no split-off energy is given."]}, "run_times": {"this_property": ["r²SCAN+SOC single point with band energies (8 atoms, 100 k-points, with a search for the band edges over many further k-points): 14 s on 16 vCPUs (AMD EPYC)."]}}